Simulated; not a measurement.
{"step": "BHOH* → BH* + OH*", "face": "Mo(111)", "about": "Part of a network of reactions for the thermal atomic layer deposition of Mo on itself. The slab was cut from the crystal at rev-vdW-DF2's lattice (a = 3.149 Å), and is 9.7 Å thick, with its lowest 50% of atoms held. In rev-vdW-DF2 its surface energy is 8% above that of the lowest face that was tried, (110). In rev-vdW-DF2's tests of this slab with Cl, CO and an adatom, a finer k-mesh than the energies' moved an energy of adsorption by up to 0.03 eV (1.5%), a wider cell (where the site was the same) by 0.010 eV (0.6%), and more held layers by 0.06 eV (3.7%), where the percentages are of those energies' mean size.", "method": "Plane-wave PAW DFT in our DFT code. rev-vdW-DF2 made the structures and vibrations, from starts that learned potentials proposed, and r²SCAN+rVV10, optB88-vdW and RPBE are single points on those structures. optB88-vdW is close kin to rev-vdW-DF2, so their agreement shows little, and RPBE has no dispersion, so it binds large fragments too weakly. A star marks what is adsorbed. Each fragment is alone in its cell on a clean face, where a film that grows is crowded and rough. Energies are electronic, with no zero-point energy unless they say so. The slab is Mo84, with its lowest 42 atoms held, in a cell of 1.20 nm² by 25 Å, with a dipole correction. Its k-mesh is 2×2 shifted for structures and 3×3 shifted for energies, which are extrapolated from a Gaussian smearing of 0.2 eV. Each energy had a search for lower electronic states. rev-vdW-DF2's also tested for a magnet, and the other methods have spin only where it found one. Wavenumbers are with the slab held still, so by the reduced mass the stretch of a bond to one of its atoms is too low, by up to about half where that atom is much the lighter. Reactants and products are each at their lowest found, and apart, from runs that aren't among those timed here. Atoms count as bonded within 1.22 times the sum of their covalent radii plus 0.1 Å, and hollows of different stacking aren't told apart.", "search": "The learned potential PET-MAD began 18 scans and 40 guesses with the bonds half made, and refined the lowest, which it also tried at 24 other places. Another learned potential climbed from 32 copies of the lowest tops. DFT tried 2 of the lowest paths, and a lower one may exist. Moves between sites and conformers are taken to be faster than the step. One calculator jumped between all these structures, which is the likely cause of any warning on its trajectory's energy.", "known_errors": ["Against 15 barriers of small molecules on Ru, Rh, Ir and NiAl, derived from measurements (three are those of functionals that match molecular beams, one of them RPBE), the mean absolute error was 0.41 eV (46% of the mean size) in rev-vdW-DF2, 0.50 (55%) in r²SCAN+rVV10, 0.35 (39%) in optB88-vdW and 0.16 (18%) in RPBE. On average rev-vdW-DF2 put the 7 from the gas 0.56 eV (77%) too low, the 5 splittings on the surface 0.29 eV (31%) too low and the 3 recombinations 0.28 eV (22%) too high. In rev-vdW-DF2, 29 differences between them of over 0.2 eV (0.87 on average) were 58% off, and 86% had the right sign. So rev-vdW-DF2 missed our pass mark (0.2 eV and 25%, with differences under 50% off and 85% right in sign). RPBE met it. Trends between faces are barely tested. No measured case had a halogen, a precursor or a large ligand, or was on Mo or a silicide.", "A random 162 steps were searched again on PET-MAD alone, about three times as hard and from another seed. In rev-vdW-DF2 its top was over 0.1 eV lower (about 14% of a typical barrier) in 24, and that much higher in 11. Only 10 of the lower ones were converged saddles that lead to the products, and those were at most 0.5 eV lower.", "As a test of the program alone, VASP made r²SCAN+rVV10 single points on the same structures for 1099 steps of smaller fragments without spin. Its barriers differed from our DFT code's by a mean 0.004 eV (0.6% of their mean size), and by at most 0.03."], "outcome": "The top is a saddle that was converged on DFT's forces, with a negative curvature along its mode. DFT relaxations from its two sides gave the structures before and after it. Those could stop at 0.05 eV/Å, so either may be a shelf and no true minimum.", "top_above_the_reactants_eV": {"rev-vdW-DF2": 0.49, "r²SCAN+rVV10": 0.48, "optB88-vdW": 0.48, "RPBE": 0.57, "range": "0.09 eV, 18% of their mean size (0.01 eV without RPBE)"}, "reaction_energy_eV": {"rev-vdW-DF2": -0.09, "r²SCAN+rVV10": -0.16, "optB88-vdW": -0.14, "RPBE": -0.16, "range": "0.07 eV, 51% of their mean size (0.07 eV without RPBE)", "signs": "agree"}, "rates": {"about": "By transition-state theory, at kT/h over the highest in free energy of the top and the two sides, with no tunnelling, diffusion or count of equivalent paths. Where two fragments meet, a constant is per site, and is to be multiplied by both coverages. The adsorbate's atoms vibrate harmonically on a rigid slab, with imaginary modes and those under 50 cm⁻¹ raised to that, which understates the entropy of what is loosely bound.", "°C": [200, 300, 400], "forward": {"rev-vdW-DF2_zero_point_change_to_the_top_eV": -0.07, "rev-vdW-DF2_prefactor_over_the_top_at_300_°C_per_s": "1.4e+13", "log10_rate_constant_per_s": {"rev-vdW-DF2": [8.7, 9.5, 10.1], "r²SCAN+rVV10": [8.8, 9.6, 10.2], "optB88-vdW": [8.7, 9.5, 10.1], "RPBE": [7.8, 8.8, 9.5], "range": [1.0, 0.8, 0.7], "range_without_RPBE": [0.1, 0.1, 0.1]}}, "backward": {"rev-vdW-DF2_zero_point_change_to_the_top_eV": 0.01, "rev-vdW-DF2_prefactor_over_the_top_at_300_°C_per_s": "2.2e+12", "log10_rate_constant_per_s": {"rev-vdW-DF2": [6.1, 7.1, 7.9], "r²SCAN+rVV10": [5.5, 6.7, 7.5], "optB88-vdW": [5.6, 6.8, 7.6], "RPBE": [4.4, 5.8, 6.7], "range": [1.7, 1.3, 1.2], "range_without_RPBE": [0.6, 0.4, 0.4]}}}, "in_rev-vdW-DF2": {"apart": {"BHOH*": "B to 4 Mo; H to 1 Mo; O to 1 Mo", "BH*": "B to 5 Mo", "OH*": "O to 2 Mo"}, "along_the_path": {"before": {"eV_against_the_top_on_the_structures_mesh": -0.48, "parting_B1–O3_Å": 1.48, "bonded": "B to 4 Mo; H to 1 Mo; O to 1 Mo"}, "top": {"eV_against_the_top_on_the_structures_mesh": 0.0, "parting_B1–O3_Å": 1.98, "bonded": "B to 4 Mo; H to 1 Mo; O to 3 Mo"}, "after": {"eV_against_the_top_on_the_structures_mesh": -0.5, "parting_B1–O3_Å": 3.22, "bonded": "B to 4 Mo; H to 1 Mo; O to 2 Mo"}}, "at_the_top": {"bonds_to_the_slab_Å": {"B1–Mo(s)": [2.17, 2.22, 2.52, 2.57], "H2–Mo(s)": [2.08], "O3–Mo(s)": [2.27, 2.41, 2.49]}, "own_bonds_Å": {"B1–H2": 1.26, "O3–H4": 0.98}, "bader_charge_e": -1.09, "bader_charges_e": {"B1": 0.14, "H2": -0.57, "O3": -1.19, "H4": 0.54}, "work_function_eV": {"clean": 4.27, "with_it": 3.97}, "d_band_centre_of_the_bonded_atoms_when_clean_eV": -0.16, "largest_move_of_a_slab_atom_Å": 0.17, "wavenumbers_cm-1": "294i 87 124 321 348 488 502 635 688 940 2108 3505", "structure_Å": "B1 0.00 0.00 0.51; H2 -0.03 0.74 1.54; O3 0.85 -1.64 1.22; H4 0.92 -1.95 2.15; Mo(s) 0.34 -0.32 -1.60; Mo(s) -2.21 0.15 -0.69; Mo(s) -1.27 -2.19 0.04; Mo(s) -0.51 2.12 0.06; Mo(s) 1.21 -2.85 -0.67; Mo(s) 2.77 -0.81 0.03"}}, "run_times": ["a search for a fragment's poses with the learned potential PET-MAD (88 atoms): 167 s on 16 vCPUs (Intel Xeon).", "a search for a step's saddles with the learned potential PET-MAD (88 atoms): 446 s on 16 vCPUs (AMD EPYC).", "rev-vdW-DF2 search for a saddle and its ends in our DFT code, with the learned potential PET-MAD choosing the steps (88 atoms): 800 s on 16 vCPUs (AMD EPYC).", "rev-vdW-DF2 relaxation of a slab in our DFT code (84 atoms): 71 s on 16 vCPUs (Intel Xeon).", "rev-vdW-DF2 single point on a slab in our DFT code, with a search for lower electronic states, 3 runs (84 to 88 atoms): 55 to 929 s each on 16 vCPUs (AMD EPYC, Intel Xeon).", "r²SCAN+rVV10 single point on a slab in our DFT code, with a search for lower electronic states, 2 runs (84 to 88 atoms): 183 to 713 s each on 16 vCPUs (AMD EPYC, Intel Xeon).", "optB88-vdW single point on a slab in our DFT code, with a search for lower electronic states, 2 runs (84 to 88 atoms): 81 to 96 s each on 16 vCPUs (AMD EPYC, Intel Xeon).", "RPBE single point on a slab in our DFT code, with a search for lower electronic states, 2 runs (84 to 88 atoms): 168 to 214 s each on 16 vCPUs (Intel Xeon).", "searches for saddles and their ends with a learned potential, and not DFT (88 atoms): 22 s on one shared H100.", "rev-vdW-DF2 force constants of an adsorbate by finite differences in our DFT code (88 atoms): 453 s on 16 vCPUs (AMD EPYC)."]}